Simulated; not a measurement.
{"property": "adsorption energy", "adsorbate": "SiCl4", "adsorbate_name": "silicon tetrachloride", "adsorbate_formula": "Cl4Si", "surface": "bare MgO(100)", "series": ["Adsorption of the chlorosilanes on bare MgO(100), changing the number of Cl", "Adsorption of the methylchlorosilanes on bare MgO(100), changing the number of Cl", "Adsorption of the compounds SiX4 on bare MgO(100), changing the ligands", "Adsorption of the compounds MCl4 on bare MgO(100), changing the central atom M", "Adsorption of SiCl4 on bare oxides, changing the oxide"], "definition": "The energy of the slab with one adsorbate, less those of the relaxed clean slab and the free adsorbate, so that a negative one means binding. It has no zero-point, thermal or spin–orbit term.", "method": "Plane-wave PAW DFT, with a dipole correction and Gaussian smearing of 0.01 eV, extrapolated to none. r²SCAN+rVV10 relaxed the slabs at a cutoff of 570 eV with the Γ point. rev-vdW-DF2, RPBE-D3, HSE06-D3 and ωB97M-V are self-consistent single points on those structures, at 510 eV (570 for ωB97M-V). D3 is the dftd3 library's, with zero damping for RPBE and Becke–Johnson damping for HSE06. The free adsorbate is in a box, at Γ. The DFT code's cutoffs are the middle of a smooth edge, and its single points have its search for lower electronic states. The slab's runs have no spin, and that with the adsorbate was tested for a magnetic state.", "slab": "The slab was cut from the bulk crystal, with 3 planes, of which the lowest is held. Its back is bare and relaxed. Its cell has 48 Mg and 48 O, and one adsorbate on one side, which is 0.71 per nm².", "search": "The learned potential PET-MAD with D3 and another learned potential proposed poses from 208 starts and 48 further moves. DFT took a few steps in 6 trials, and went on to relax 1. The search was for the whole molecule, and didn't look for its reactions, whose products may lie much lower. Starts were put in contact, so a barrier may lie between the gas and a structure here.", "known_errors": "Against 25 measured energies of small molecules on bare MgO, TiO₂ and ZnO, r²SCAN+rVV10 passed our check. It missed them by 0.12 eV on average (20% of their mean), always binding too strongly, and changes between like cases by 0.08 eV (23%). The other methods' errors in the energies were 9% in rev-vdW-DF2, 17% in RPBE-D3, 24% in HSE06-D3 and 19% in ωB97M-V. None of those adsorbates had Cl or Si, so this case counts as unchecked. In 76 adsorptions of molecules on silicon and, less often, its oxide and nitride, mostly weak ones, the mean differences from our values corrected to CCSD(T) were 8% (0.05 eV) for r²SCAN+rVV10, 10% for rev-vdW-DF2, 12% for ωB97M-V, 15% for RPBE-D3 and 17% for HSE06-D3. In 70 random cases, two searches that were at least as thorough as this one differed by over 0.05 eV in five (by up to 1.2 eV, or about 50%), and in a sixth only one of them found a minimum with the molecule whole. So a lower structure is missed in a few per cent or more. In 25 cases, 1.3 to 2 times the area moved the energy by 0.02 eV on average (1%), and 0.19 at most. In 27 cases on nine crystalline faces, a slab half as thick again moved it by 0.01 eV on average (1%) and 0.08 at most, but on rutile TiO₂(110) the thickness moved it by up to 0.3 eV (12%).", "adsorption_energy_eV": {"r²SCAN+rVV10": -1.56, "rev-vdW-DF2": -1.27, "RPBE-D3": -1.39, "HSE06-D3": -2.01, "ωB97M-V": -1.61}, "agreement": "The 5 functionals agree on the sign. They span 0.74 eV, or 47% of r²SCAN+rVV10's value.", "in_r²SCAN+rVV10": {"geometry": {"about": "A bond here is a distance within 0.4 Å of the sum of two covalent radii, or 0.3 Å with H.", "binding": "Its Si is bonded to 1 O of the surface; 4 of its Cl are each bonded to 1 Mg of the surface. Within the slab 1 Mg–O bond opened.", "bonds_to_the_surface": {"adsorbate Si (which had bonds to 4 Cl) to surface O (which had bonds to 5 Mg)": {"ang": [1.65], "bond_index_ICOBI": [0.79]}, "adsorbate Cl (which had bonds to 1 Si) to surface Mg (which had bonds to 5 O)": {"ang": [2.63, 2.63, 2.63, 2.63], "bond_index_ICOBI": [0.1, 0.1, 0.1, 0.1]}}, "height_of_its_lowest_Si_over_the_outermost_Mg_and_O_ang": 2.2, "its_most_changed_bonds_free_and_adsorbed_ang": {"Si–Cl": [[2.022, 2.182], [2.022, 2.182], [2.022, 2.182], [2.022, 2.182]]}, "largest_move_in_the_slab_but_for_H_ang": {"O": 0.55}, "shortest_distance_to_its_periodic_images_ang": 8.86}, "parts_of_the_energy_eV": {"straining_the_slab": 1.35, "straining_the_adsorbate": 3.74, "joining_the_two_in_those_shapes": -6.65}, "rVV10's_term_within_the_whole_eV": -0.44, "bader_charges_e": {"net_on_the_adsorbate's_atoms": -0.14, "at_its_closest_bonds_before_and_after": {"adsorbate Si (which had bonds to 4 Cl)": [3.03, 3.02], "surface O (which had bonds to 5 Mg)": [-1.74, -1.73], "adsorbate Cl (which had bonds to 1 Si)": [-0.76, -0.79], "surface Mg (which had bonds to 5 O)": [1.74, 1.75]}}, "dipole_of_the_free_adsorbate_debye": 0.0, "shift_of_the_vacuum_level_on_adsorption_eV": 0.94, "vibrations": {"about": "Harmonic and unscaled. The slab is fixed but for atoms bonded to the adsorbate (unless 6.5 or more times as heavy as their partner), so some modes are partly the slab's. The zero-point change is with all of it fixed. The adsorbed list has only modes with over 12% of their kinetic energy on the adsorbate, so it may lack the Si–O and Mg–Cl stretching against the surface, in which mostly the slab's lighter atom moves. Modes against the surface are rough, and those under 100 cm⁻¹ aren't listed.", "free_per_cm": [614, 611, 611, 416, 218, 218, 218, 145, 145], "adsorbed_per_cm": [842, 492, 492, 444, 391, 391, 367, 287, 280, 275, 275, 254, 236, 235, 225, 131, 130, 114], "change_of_zero_point_energy_on_adsorption_eV": 0.03}, "structure": {"about": "In Å, from the slab's nearest atom, with z along the outward normal.", "cell_ang": [[11.866, 0.0, 0.0], [0.0, 11.866, 0.0], [0.0, 0.0, 25.0]], "adsorbate": ["Si 0.00 0.00 1.65", "Cl -1.50 1.50 2.14", "Cl -1.51 -1.50 2.13", "Cl 1.50 -1.50 2.14", "Cl 1.51 1.50 2.13"], "nearest_atoms_of_the_slab": ["O 0.00 0.00 0.00", "Mg 1.58 1.58 -0.50", "Mg -1.58 -1.58 -0.50", "Mg -1.58 1.58 -0.50", "Mg 1.58 -1.58 -0.49", "O 2.96 0.00 -0.58", "O 0.00 -2.96 -0.58", "O 0.00 2.96 -0.58", "O -2.96 0.00 -0.58", "O 3.00 3.00 -0.58", "O -3.00 -3.00 -0.58", "O -3.00 3.00 -0.58", "O 3.00 -3.00 -0.58", "Mg 0.00 0.00 -2.76"]}}, "orbital_levels_from_the_vacuum_eV": {"about": "A thin slab's edges differ from a thick crystal's, and may be those of either face. An empty level within 1.2 eV of the vacuum is left out.", "r²SCAN+rVV10": {"clean_slab_over_the_whole_zone": {"highest_filled": -5.45, "lowest_empty": -1.36}, "free_adsorbate": {"highest_filled": -8.47, "lowest_empty": -1.39}, "with_the_adsorbate_on_the_mesh": {"highest_filled": -6.35, "lowest_empty": -2.58, "shares_of_those_on_the_adsorbate": [0.0, 0.83]}}, "HSE06": {"clean_slab_over_the_whole_zone": {"highest_filled": -6.1, "lowest_empty": -1.22}, "free_adsorbate": {"highest_filled": -9.15, "lowest_empty": -1.26}, "with_the_adsorbate_on_the_mesh": {"highest_filled": -7.06, "lowest_empty": -2.33, "shares_of_those_on_the_adsorbate": [0.0, 0.74]}}}, "runs_below": "They are those on the slab with its adsorbate, and any that ran out of memory. The references' had like inputs, and are left out with their warnings. The first steps were stopped after six on purpose, which the DFT code can call a failure.", "run_times": ["relaxations with a learned potential, and not DFT (101 atoms): 16 s on one shared H100.", "search for poses with the learned potential PET-MAD-S 1.6.0 and D3 (101 atoms): 716 s on 16 vCPUs (AMD EPYC).", "r²SCAN+rVV10 first steps from several poses in the DFT code, 2 runs (101 atoms): 179 to 308 s each on 8 vCPUs (AMD EPYC).", "r²SCAN+rVV10 forces at displaced structures, for vibrations, in the DFT code (101 atoms): 1,862 s on 8 vCPUs (AMD EPYC).", "r²SCAN+rVV10 single point (101 atoms): 215 s on 8 vCPUs (AMD EPYC).", "rev-vdW-DF2 and RPBE single points (101 atoms): 44 s on 8 vCPUs (AMD EPYC).", "HSE06 single point (101 atoms): 15 s on one H200.", "ωB97M-V single point (101 atoms): 22 s on one H200."]}